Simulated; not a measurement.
{"formula": "La3AlO6", "space_group": "Cmc2_1", "property": "point defect", "of": {"defect": "Al vacancy"}, "method": {"name": "r²SCAN supercell at one k-point, searched from several starting structures in PBEsol, corrected for its size, and set against HSE06's band edges", "program": "VASP 6.6.1, with our DFT code for the band edges and the permittivity, and pydefect 0.10.1 for the correction", "known_error": "This sort of defect wasn't checked systematically, but donors' levels deeper than 0.1 eV were 0.4 eV from measured ones on average, and anion vacancies' 0.6 eV; formation energies were 0.5 eV off for Schottky and Frenkel pairs, nearly all in halides, and a like calculation of neutral oxygen vacancies was 0.8 eV off."}, "notes": ["Charges from +3 to −3 were calculated, in a supercell of 80 atoms whose images lie 10.9 Å apart. There, at one mean-value k-point, away from Γ, VASP relaxed 51 defect structures with PBEsol, and then, with r²SCAN, the best at each charge that the defect held. A relaxation stops, often at its first step in the second functional, once it is predicted to gain under 4 meV more in the first or 8 meV in the second, and that gain is counted. One that runs out of steps may have up to 50 meV left. The size correction (after Kumagai and Oba) uses a static permittivity of 16.1 to 18.8 by axis.", "Only the nearest neighbours are listed, so longer bonds may be left out.", "The remaining notes are on the crystal's structure and ground state.", "The gap in r²SCAN is typically 20 to 30% too narrow, by our tests."], "caution": "Some of these results are doubtful; see the notes after them.", "values": {"stable_charges": null, "transition_levels": null, "formation_energy_with_fermi_level_at_valence_band_top_eV": null, "formation_energy_with_fermi_level_in_mid_gap_eV": null}, "structure": {"cell": {"a": 9.367, "b": 11.782, "c": 5.637}, "sites": [["La", "4a", 0, 0.1062, 0], ["La", "8b", 0.1929, 0.3924, 0.0357], ["Al", "4a", 0, 0.307, 0.5763], ["O", "4a", 0, 0.2875, 0.2642], ["O", "4a", 0, 0.4487, 0.6876], ["O", "8b", 0.147, 0.2418, 0.726], ["O", "8b", 0.159, 0.0107, 0.2715]], "relaxed_in": "r²SCAN", "starting_structure": "a calculated one from the Materials Project"}, "ground_state": {"method": "r²SCAN", "program": "our DFT code", "energy_above_hull_meV_per_atom": 23, "magnetic_order": "none"}, "notes_on_the_results": {"notes": ["The band edges are HSE06's, by our DFT code, 5.8 eV apart. Aligned by the mean electrostatic potential, HSE06's valence-band top lies 0.68 eV below r²SCAN's, and its conduction-band bottom 0.38 eV above r²SCAN's, whose gap is 4.73 eV with the supercell's settings. Unless it is said below, a deep level stays put while those edges move, so its depth changes by that edge's shift.", "The defect's levels aren't settled, since at a charge of +1 a run didn't finish or didn't settle.", "The study goes on without counting those runs of the defect, so none of the numbers below is settled. As the Fermi level rises through the gap, the defect's charge goes from +3 to +2, then +1, then −1, then −2, then −3. (+3/+2) lies 0.60 eV above the valence-band top and 5.20 eV below the conduction-band bottom. (+2/+1) lies 0.94 eV above the valence-band top and 4.85 eV below the conduction-band bottom. (+1/−1) lies 1.60 eV above the valence-band top and 4.19 eV below the conduction-band bottom. It takes more than one electron at once (negative U), and there the charge 0 lies 0.11 eV higher. (−1/−2) isn't settled: it comes out 1.71 eV above the valence-band top and 4.09 eV below the conduction-band bottom, but would move towards the trapped hole's level by as much as that one is too deep. The crossing (−1/−3) doesn't depend on that, and lies 2.02 eV above the valence-band top. (−2/−3) lies 2.32 eV above the valence-band top and 3.48 eV below the conduction-band bottom: its hole traps itself on a single O (one with 4 La neighbours). That comes from the closed shell's own orbital, counted from the band edge, which avoids the self-interaction that spreads such a carrier. This level moves with that edge, so HSE06's shift is no part of its depth.", "At a charge of −3, its 4 nearest O (at first 1.78 Å away) move about 0.5 Å outwards. At a charge of −1, its 4 nearest O (at first 1.78 Å away) move by 0.5 to 0.7 Å outwards, and two O have formed a bond of 1.52 Å. At a charge of +1, one O atom nearby moves 1.6 Å, into the empty site, and then has 2 O at 1.47 Å. At a charge of +2, with one unpaired electron and 91% of the atoms' spin on two O, its 4 nearest O (at first 1.78 Å away) move by up to 0.8 Å outwards and 0.7 Å inwards, and 4 atoms have between them formed 2 O–O bonds of 1.37 to 1.51 Å. At a charge of +3, one O atom nearby moves 2.7 Å, into the empty site, and then has 1 O at 1.36 Å, while one other O atom moves 1.8 Å, and 4 atoms have between them formed 2 O–O bonds of 1.36 to 1.41 Å. At a charge of −2 the defect has the trapped hole. 79% of its orbital is on one O, with 9% on another O nearby. The first O's 4 bonds to La, of 2.47 to 2.64 Å, lengthen by between 0.03 and 0.20 Å. Farther out, one O at 2.87 Å moves most, by 0.22 Å inwards.", "Formation energy, not settled: 0.65 eV with the Fermi level in mid-gap (0.56 eV at the valence-band top and −8.05 eV at the conduction-band bottom), under the conditions of growth that favour the defect most, with a chemical potential, counted from the element at 0 K, of −7.23 eV for Al, in equilibrium with O₂ gas at 1000 K and 1 bar, solid La₂O₃ from the Materials Project and solid LaAlO₃ from the Materials Project. Under the conditions that favour it least, it costs 6.80 eV more. Where the energy is below zero, the defect would form until it had moved the Fermi level. These energies put the crystal 23 meV per atom above its competing phases of other formulas, which is within the functional's error, so it is taken as level with them, which narrows the chemical potentials' range or fixes them.", "At a charge of −2 the defect can capture an electron from the conduction-band bottom, which frees 3.48 eV. Its luminescence isn't settled, since its levels aren't, so these numbers are only for information. The atoms then move, by 3.1 amu^½ Å in mass-weighted distance, and give 1.10 eV to phonons, so the emission peaks at 2.38 eV. Of that relaxation, 0.36 eV is the correction for the cell's size, mostly for the ions' polarisation beyond it. The motion and its forces are only those within the cell. By the forces that set off that motion, the phonons' mean energy is 43 meV, and so the Huang–Rhys factor is 25. That makes the band 0.51 eV wide at half its height in the cold, and 0.62 eV at 300 K. The two states' parabolas cross 1.3 eV up, which is the classical barrier to capture without light. Any error in HSE06's gap passes into these energies.", "At a charge of +1 at least one starting structure didn't settle, or rearranged the whole cell, and is left out. At a charge of −1 or above, the vacancy's holes can bond the anions around it in many ways. So further starting structures brought those anions together, or moved one towards the empty site. The most promising new structures, if any, were also relaxed in r²SCAN, and count where it finds them clearly lower. A still lower one isn't ruled out. Much of the conduction-band bottom lies on La, whose 4f levels r²SCAN misplaces, so the defect's levels are less sure than usual."]}, "run_times": {"this_property": ["Our DFT code, r²SCAN single point (20 atoms, 32 k-points): 15 s on 4 vCPUs (AMD EPYC).", "Our DFT code, HSE06 single point (20 atoms, 16 k-points): 80 s on 16 vCPUs (AMD EPYC).", "Our DFT code, r²SCAN single point with band energies (20 atoms, 54 k-points, bands at 4 k-points): 22 s on 4 vCPUs (AMD EPYC).", "Our DFT code, r²SCAN DFPT Γ-point phonons, permittivity and Born charges with their ground state (20 atoms, 32 k-points, further k-points of its own for the field's response): 48 s on 16 vCPUs (AMD EPYC).", "pydefect, finite-size charge corrections, 61 runs: 2 to 4 s each on 4 vCPUs, summing to 2.5 min.", "Its runs, timed or not, include those on the perfect crystal, and any on an element, but not those behind its hull of competing phases."]}}